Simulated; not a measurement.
{"formula": "KTlV2O6", "space_group": "C2/c", "property": "Bader charges", "method": {"name": "r²SCAN, with Bader's analysis of the density", "program": "our DFT code", "known_error": "In our tests on over 100 crystals, our DFT code's and VASP's mean charges of an element differed by 0.01 e in the median, and by about 0.3 e at most, in perchlorates, where our DFT code's match a calculation with all the electrons."}, "notes": ["Sites are numbered by element in the order of the structure's list, and are given only where an element's atoms differ by 0.05 e or more.", "A Bader charge is not an oxidation state: in a salt it's usually smaller, and in an alloy it also counts how the atoms share the space.", "Our own script averages the atoms' charges, and gives any maximum of the density on a bond between two like atoms of a non-metal or metalloid to those atoms.", "The values leave out spin–orbit coupling.", "The remaining notes are on the crystal's structure and ground state.", "In a chromate or an alkali metal's vanadate, the gap in r²SCAN can be too wide, as four were by 15 to 23% in our tests."], "values": {"mean_charges_e": {"K": 0.89, "Tl": 0.85, "V": 2.24, "O": -1.04}, "charges_of_unlike_sites_e": {"O1": -0.97, "O2": -0.99, "O3": -1.15}, "mean_basin_volumes_Å3": {"K": 20.3, "Tl": 27.5, "V": 7.9, "O": 18.5}}, "structure": {"cell": {"a": 11.062, "b": 11.318, "c": 5.627, "beta": 96.65}, "sites": [["K", "4e", 0, 0.1866, 0.25], ["Tl", "4e", 0, 0.6031, 0.25], ["V", "8f", 0.2121, 0.0835, 0.7701], ["O", "8f", 0.1369, 0.2048, 0.6953], ["O", "8f", 0.1404, 0.3905, 0.2068], ["O", "8f", 0.1677, 0.0277, 0.0473]], "relaxed_in": "r²SCAN", "starting_structure": "a calculated one from the Alexandria database"}, "ground_state": {"method": "r²SCAN", "program": "our DFT code", "energy_above_hull_meV_per_atom": 14, "magnetic_order": "none"}, "run_times": {"this_property": ["Our DFT code, r²SCAN single point with Bader charges (20 atoms, 120 k-points): 26 s on 16 vCPUs (Intel Xeon)."]}}